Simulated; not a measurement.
{"formula": "In2CrVO6", "space_group": "R3", "property": "magnetocrystalline anisotropy and orbital moments", "method": {"name": "r²SCAN with spin–orbit coupling, in the projected form, by second variation, without the spins' canting", "program": "dft", "known_error": "Our tests hardly cover such a crystal, and so don't give its error. r²SCAN has no unique form for spins that can tilt. On 60 random magnets with small cells, in the DFT code but with older PAW data and coarser k-meshes, the spin–orbit part in its multicollinear form, which we trust less, differed from the projected form's by a median of 21%, and had the other sign for 6."}, "notes": ["These values belong to the calculated collinear order, which may well not be the real one, and another order would have others.", "The anisotropy is for 0 K, and includes the dipolar energy. We haven't tested the orbital moments against measurements.", "The remaining notes are on the crystal's structure and ground state.", "In our tests on oxides, the gap in r²SCAN with a U missed measured ones by 0.5 eV on average, and was about as often too wide as too narrow.", "r²SCAN+U can choose the wrong magnetic order, or give one to a crystal that really has none."], "caution": "Some of these results are doubtful; see the notes after them.", "values": {"anisotropy_constant_MJ_per_m3": -0.17, "anisotropy_energy_meV_per_magnetic_atom": -0.06, "easy_plane_at_right_angles_to": "c", "direction_is_clear_of_the_known_error": null, "field_that_turns_it_out_of_the_plane_T": 0.82, "spin_magnetisation_T": 0.52, "orbital_moments_μB": {"spins along c": {"Cr": -0.024, "V": -0.024}, "spins along a": {"Cr": -0.024, "V": -0.034}}}, "structure": {"cell": {"a": 5.28, "c": 13.884}, "sites": [["In", "3a", 0, 0, 0], ["In", "3a", 0, 0, 0.499], ["Cr", "3a", 0, 0, 0.7122], ["V", "3a", 0, 0, 0.2145], ["O", "9b", 0.0534, 0.7042, 0.7842], ["O", "9b", 0.0547, 0.3533, 0.2852]], "relaxed_in": "r²SCAN+U (U = 1 eV on Cr and 1 eV on V)", "starting_structure": "a calculated one from the Alexandria database"}, "ground_state": {"method": "r²SCAN+U", "program": "dft", "energy_above_hull_meV_per_atom": 46, "magnetic_order": "ferromagnetic", "kind_of_order_is_decided_in_this_method": false}, "notes_on_the_results": {"notes": ["These values may be far off, even in sign, since it is an insulator whose V has 2 of one spin's d orbitals, and none of the other's, over 80% full.", "Spin–orbit coupling is added to the collinear state by second variation. In r²SCAN the spin moments within atomic spheres are Cr 2.46, V 1.53 μB. This calculation leaves out the U, so its moments and gap differ from the ground state's. The magnetic atoms are taken to be those of Cr and V. Without spin–orbit coupling, and on a rough k-mesh, the gap is about 0.8 eV.", "The spins come out lying in the plane at right angles to c. Along c they cost 0.060 meV per magnetic atom more, so K = −0.171 MJ/m³, to within about 0.002 from the k-points and their smearing. In our tests on insulators semilocal functionals have missed by as much as this K, so which direction is easiest is in some doubt.", "In meV per magnetic atom, the energy along a less that along c is made of −0.060 from spin–orbit coupling in second variation and +0.001 from the dipolar fields between the atoms (without a sample's shape). Half the change in each element's spin–orbit energy is In +0.003, Cr −0.004, V −0.057, O −0.002. That splits what two elements cause together equally between them, and would add up to the first part if second order were exact.", "Orbital moments are means over a site's atoms, projected on orthogonalised (Löwdin) atomic orbitals, in second variation, and positive where parallel to the atom's spin.", "As a magnet it has no easy axis, and so no magnetic hardness.", "The dipolar part is summed over the spin density of the run without spin–orbit coupling. It leaves out each atom's field on itself, taking an atom to be all the points that lie nearest to it. With touching spheres as the atoms, it would be +0.000 meV per magnetic atom, in place of +0.001.", "In its projected form, r²SCAN sees the spin density only along the direction that is being tested, so a tilt of the spins away from that direction has no exchange field. Symmetry lets the spins cant when they lie along some of these directions. The projected form leaves out the energy of that canting, which can exceed the whole anisotropy, and reverse its sign. Second variation in the multicollinear form, which includes canting but can also give an ion a false anisotropy, above all one of spin ½, would make the whole energy along a less that along c −0.046 meV per magnetic atom, in place of −0.060.", "The finest k-mesh has 1,000 points, with a smearing of 0.05 eV. The directions are compared by their free energies at that smearing. The PAW data and the cutoff, of 594 eV, are the defaults of the DFT code.", "The remaining notes are on the crystal's structure and ground state.", "The magnetic order is undecided, since the lowest states are too close to rank with confidence.", "The gap depends on the order: in r²SCAN+U and on the same k-points, another state, with opposed spins and no net moment, has a gap that is 0.05 eV wider."]}, "run_times": {"this_property": ["r²SCAN single point, 2 runs (10 atoms, spin-polarised): 12 s (98 k-points) and 12 s (5×5×5 k-mesh) on 4 vCPUs (Intel Xeon).", "NumPy and SciPy, dipolar sum over the spin density: 4 s on 4 vCPUs (Intel Xeon).", "r²SCAN single point with force-theorem magnetic anisotropy, continued from the converged state, 2 runs (10 atoms, 5×5×5 k-mesh, 10×10×10 k-mesh for the non-self-consistent bands, spin-polarised): 1.7 to 2.5 min each on 4 vCPUs (Intel Xeon).", "Together these used 19 vCPU-minutes."]}}